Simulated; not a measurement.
{"formula": "Zn3V2O8", "space_group": "C2/c", "property": "large polarons", "method": {"name": "r²SCAN, by Fröhlich's model and Feynman's solution of it, from the band masses, the Born charges and the vibrations at Γ", "program": "dft", "known_error": "In our tests on six simple semiconductors and halides, the electrons' coupling lay within 20% of the value that follows from measurements in five (listed by Devreese, arXiv:cond-mat/0004497) and was half of it in CuCl (whose measured phonon we took from memory), and holes, edges of d or f bands and compounds of Pb, Bi or Po weren't tested."}, "notes": ["Masses are in electron masses, at the polar phonons' energy from each band edge, and α is the Fröhlich coupling. The model leaves out short-range forces, which can trap a carrier whatever its α.", "Here k is in the reciprocal vectors of the cell that is given.", "The remaining notes are on the crystal's structure and ground state.", "In our tests on thirteen oxides of pentavalent V, the gap in r²SCAN was from 13% narrower than the measured one to 30% wider, and more often wider."], "caution": "Some of these results are doubtful; see the notes after them.", "values": {"electron_frohlich_coupling": 4.93, "electron_polaron_binding_meV": 283, "electron_polaron_mass_m_e": 14, "hole_frohlich_coupling": 4.58, "hole_polaron_binding_meV": 261, "hole_polaron_mass_m_e": null, "mean_longitudinal_polar_phonon_meV": 54}, "structure": {"cell": {"a": 9.795, "b": 6.858, "c": 10.111, "beta": 110.41}, "sites": [["Zn", "4e", 0, 0.2158, 0.25], ["Zn", "8f", 0.1394, 0.4203, 0.9723], ["V", "8f", 0.1678, 0.1642, 0.6861], ["O", "8f", 0.0716, 0.0396, 0.1409], ["O", "8f", 0.0716, 0.3624, 0.5939], ["O", "8f", 0.2056, 0.1959, 0.8647], ["O", "8f", 0.1719, 0.3669, 0.3525]], "relaxed_in": "r²SCAN", "starting_structure": "a guess, made by putting other elements into another crystal's structure, and relaxing or resizing it with learned potentials"}, "ground_state": {"method": "r²SCAN", "program": "dft", "energy_above_hull_meV_per_atom": 3, "magnetic_order": "none"}, "notes_on_the_results": {"notes": ["ε∞ is 4.09 and ε₀ is 11.1, and 1/ε∞ − 1/ε₀, as a mean over directions, is 0.153. The longitudinal polar modes that screen most lie between 23 and 119 meV. One mean stands for them only roughly.", "Electrons, at Γ: the conductivity mass is 3.7, and α uses ⟨√m⟩² = 3.6. Summed over the polar modes, α is 4.93, and with a mean phonon of 53 meV the length √(ħ/2mω) is 4.5 Å. The polaron is bound by 283 meV, and its mass is 14. So heavy a carrier, with so short a length, may really be a small polaron, which this model doesn't describe.", "Holes, at Γ: the conductivity mass is 3.3, and α uses ⟨√m⟩² = 3.0. Summed over the polar modes, α is 4.58, and with a mean phonon of 53 meV the length √(ħ/2mω) is 4.9 Å. The polaron is bound by 261 meV, and its mass is 13. With the band's anisotropy, the coupling adds to the polaron's mass, to first order, as α = 5.21 would in a round band. By direction and band, the masses run from about 1.5 to 7.2 or more, so one mass stands for them only roughly. So heavy a carrier, with so short a length, may really be a small polaron, which this model doesn't describe. The band is no ellipsoid, and by a rough estimate its warping could change the polaron's mass by over a fifth. So the polaron's mass counts as no value. Another valley at the zone-boundary point k = (0.5, 0.5, 0), 0.07 eV further from the gap, is left out. By another interpolation of the bands, summed over the whole zone with any other valleys, the conductivity mass is about 4.0 instead.", "Each band within 0.12 eV of an edge is calculated out to 0.4 Å⁻¹ from it, and interpolated smoothly between the calculated directions. The conductivity mass is from the carriers' mean squared speed in those bands, by Boltzmann's weights. Their kT is set to two fifths of the phonons' energy, so that a parabolic band's current would be carried at that energy.", "For the coupling and the range of masses, a band is taken as a parabola in each direction, which understates α and the polaron's mass where it flattens further out. Where it doesn't reach the phonons' energy, the parabola is fitted where it comes nearest to that, and is rough. In the coupling, a split-off band counts by its Boltzmann factor at 300 K, or is left out if it's over 0.04 eV away and flat in some direction. A polaron's mass is the conductivity mass times the factor that Feynman's whole solution gives for the ellipsoid that best fits its band.", "The remaining notes are on the crystal's structure and ground state.", "The crystal's relaxation moved far from the starting structure."]}, "run_times": {"this_property": ["r²SCAN DFPT Γ-point phonons, permittivity and Born charges with their ground state (26 atoms, 30 k-points, further k-points of its own for the field's response): 46 s on 16 vCPUs (AMD EPYC).", "r²SCAN single point with band energies, 4 runs (26 atoms, 30 k-points): from 9 s (bands at 21 k-points) to 21 s (bands at 105 k-points) on 16 vCPUs (Intel Xeon), summing to 56 s.", "r²SCAN single point with band energies (26 atoms, 30 k-points, bands at 169 k-points): 85 s on 4 vCPUs (Intel Xeon).", "Together these used 33 vCPU-minutes."]}}